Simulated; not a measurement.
{"formula": "Ca2Ni2Zn", "space_group": "C2/c", "property": "plasma frequency and Fermi velocity", "method": {"name": "r²SCAN", "program": "The DFT code and BoltzTraP2 26.3.1", "known_error": "In our tests on 28 metals, its plasma frequencies missed the measured ones by 13% in the median and were mostly too high, most of all in the magnets Fe and FeSn, at 1.7 and 2.6 times the measured."}, "notes": ["BoltzTraP2 interpolated the bands from 846 irreducible k-points. The sums over the Fermi surface are at 300 K, without spin–orbit coupling. The plasma frequency is Drude's, unscreened. All electrons are taken to have one mean free path λ, which isn't calculated. Correlations that make electrons heavier are left out."], "structure": {"cell": {"a": 9.271, "b": 5.524, "c": 7.607, "beta": 102.6}, "sites": [["Ca", "8f", 0.1486, 0.1372, 0.1471], ["Ni", "8f", 0.1367, 0.3598, 0.5054], ["Zn", "4e", 0, 0.6099, 0.25]], "relaxed_in": "r²SCAN", "starting_structure": "a calculated one from the Alexandria database"}, "values": {"plasma_frequency_eV": 3.16, "rms_fermi_velocity_1e5_m_per_s": 3.95, "resistivity_times_mean_free_path_1e-16_ohm_m2": 20.7, "lowest_plasma_frequency_eV": 2.75, "highest_plasma_frequency_eV": 3.77, "resistivity_times_mean_free_path_along_best_axis_1e-16_ohm_m2": 14.9, "resistivity_times_mean_free_path_along_worst_axis_1e-16_ohm_m2": 26.0}, "ground_state": {"method": "r²SCAN", "program": "dft", "energy_above_hull_meV_per_atom": 6, "magnetic_order": "none"}, "notes_on_the_results": {"notes": ["The plasma frequency is 3.77 eV at 10° from [10−1], 2.85 along b and 2.75 along [101], with a root mean square of 3.16. On their own k-mesh, these sums have 0.47 states per eV and atom at the Fermi level.", "The resistivity times λ is 14.9 × 10⁻¹⁶ Ω m² at 12° from [10−1], 25.3 along b and 26.0 along [101], with a harmonic mean of 20.7.", "The remaining notes are on the crystal's structure and ground state.", "The crystal lies 6 meV per atom above another structure of this formula, one from OQMD in space group Immm."]}, "run_times": {"this_property": ["r²SCAN single point with band energies, 5 runs (10 atoms, 240 k-points): from 12 s (bands at 115 k-points) to 38 s (bands at 846 k-points) on 16 vCPUs, summing to 2.3 min.", "BoltzTraP2, band interpolation and Boltzmann transport, 3 runs (10 atoms, 6 bands): from 2 s (320 irreducible k-points) to 4 s (846 irreducible k-points) on 4 vCPUs (AMD EPYC), summing to 9 s.", "Together these used 37 vCPU-minutes."]}}